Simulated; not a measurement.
{"formula": "Y2Co5Ni5", "space_group": "Pmmm", "property": "orbital make-up of the electronic states", "method": {"name": "r²SCAN, with Löwdin's projections of the states", "program": "our DFT code", "known_error": "In our tests on 61 crystals, our DFT code and VASP agreed within 0.05 eV on a centre and 1 point on a share nine times in ten, but another choice of orbitals often changes a share by 10 to 60% of itself, and typically moves a centre by 0.1 eV, or by 0.3 for an early metal's d and 0.7 for a metal's p."}, "notes": ["Our DFT code projects the states on free atoms' orbitals, made orthogonal by Löwdin's method, and our own script averages over energy, so counts and shares are approximate.", "A shell's centre is the mean energy of the middle 80% of its filled states, over all its element's atoms, and its marks are the means around their 10% and 90% points. Its count includes its share of the bonds, so a formally empty shell has one too.", "Energies are from the Fermi level, and states are counted down to −12 eV, or −17 for Y 4d. A shell may have gaps between its marks, so its centre is a mean and needn't be a level. Weight in a distant band can pull a mark far out, and the centre too.", "Densities of states are of both spins, and are converged to about 5%, except beside narrow peaks and in dips. Those at the Fermi level are averaged over about 0.1 eV, so beside a steep edge they take in its tail.", "The rest of the states lies in shells that aren't named, such as most elements' outer s, or in no orbital, as between the atoms. Most metals' empty p shells aren't projected on, so their neighbours' counts and shares take in part of that weight.", "The d shell of Y is wide enough to take in part of the neighbours' states, so its weight in the filled states and at the Fermi level can be too high.", "The remaining notes are on the crystal's structure and ground state.", "r²SCAN puts the magnetic metals Cr, Fe and Co too low in energy beside many of their compounds, so one that has been made can seem unstable, most of all where that element is among its competing phases.", "r²SCAN can give a metal moments that are too large, or that the real one lacks, and can choose the wrong order."], "values": {"filled_shells": {"Y 4d": {"electrons_per_atom": 2.3, "centre_eV": -2.86, "lower_mark_eV": -5.3, "upper_mark_eV": -0.7}, "Co 3d": {"electrons_per_atom": 7.7, "centre_eV": -2.85, "lower_mark_eV": -4.6, "upper_mark_eV": -0.9}, "Ni 3d": {"electrons_per_atom": 8.8, "centre_eV": -2.2, "lower_mark_eV": -3.8, "upper_mark_eV": -0.8}}, "states_at_the_fermi_level_per_eV_per_atom": 0.67, "mean_states_per_eV_per_atom_in_ranges_from_the_fermi_level": {"−1.5 to 0 eV": 1.16, "−0.3 to 0 eV": 0.65, "0 to 0.3 eV": 0.96, "0 to 1.5 eV": 0.89}, "shares_at_the_fermi_level_percent": {"Co 3d": 51, "Ni 3d": 28, "Y 4d": 9, "the rest": 13}, "states_at_the_fermi_level_per_eV_per_atom_of_its_element": {"Y 4d": 0.35, "Co 3d": 0.82, "Ni 3d": 0.45}}, "structure": {"cell": {"a": 3.978, "b": 4.764, "c": 8.621}, "sites": [["Y", "1a", 0, 0, 0], ["Y", "1g", 0, 0.5, 0.5], ["Co", "1d", 0.5, 0, 0.5], ["Co", "4v", 0.5, 0.2468, 0.2503], ["Ni", "1f", 0.5, 0.5, 0], ["Ni", "2q", 0, 0, 0.3278], ["Ni", "2r", 0, 0.5, 0.1738]], "relaxed_in": "r²SCAN", "starting_structure": "a calculated one from the Alexandria database"}, "ground_state": {"method": "r²SCAN", "program": "our DFT code", "energy_above_hull_meV_per_atom": 40, "magnetic_order": "ferromagnetic"}, "notes_on_the_results": {"notes": ["Within 1.5 eV of the Fermi level the density of states, per eV and atom and averaged over about 0.1 eV, is highest (1.81) at the lower end of that range. Within 1.5 eV of the Fermi level it is lowest (0.55) at +1.25 eV."]}, "run_times": {"this_property": ["Our DFT code, r²SCAN single point with density of states (12 atoms, 288 k-points, 1,904-point k-mesh for the density of states, spin-polarised): 1.7 min on 16 vCPUs (AMD EPYC)."]}}